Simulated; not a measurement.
{"formula": "MnSc2NpO8", "space_group": "Cmmm", "property": "magnetic ground state among collinear orders", "method": {"name": "r²SCAN", "program": "dft", "known_error": "On compounds of Ce, Yb and the actinides in our tests, it told rightly whether a magnet has a net moment or is an antiferromagnet in 29 of 41, and gave moments to 30 of 43 that have no magnetic order."}, "notes": ["The moments are spins alone, and a site's is that within a sphere whose radius is about 0.4 of its atom's shortest bond.", "A label such as O1 counts that element's sites, in the structure's order.", "The values with spin–orbit coupling rest on a further run, with no atom moved and the spins started along c. All the others leave it out. A small change in an actinide's spin doesn't show that the coupling matters little.", "A partly filled 5f shell has several states in r²SCAN, and a calculation can end in one that is up to 0.1 eV per atom above the lowest, with another gap and another ranking of the magnetic orders.", "The moments on neptunium are the spins alone, without the orbital moment, which opposes the spin and is usually as large or larger. The real moments on neptunium, and their order, may be quite different, or they may vanish.", "r²SCAN puts the filled 5f levels of neptunium too high and the empty ones too low, so the real gap may be much wider than r²SCAN's, as it was by 1.5 to 2 eV in our tests of three dioxides."], "caution": "Some of these results are doubtful; see the notes after them.", "values": {"magnetic_order": "antiferromagnetic", "kind_of_order_is_decided_in_this_method": true, "net_moment_μB_per_formula_unit": 0.0, "site_moments_μB": {"Mn": [2.48, -2.48], "Np": [1.04, -1.04], "O1": [0.03, -0.03], "O2": [0.03, -0.03], "O3": [0.04, -0.04]}, "with_spin_orbit": {"sizes_of_spin_moments_μB": {"Mn": 2.48, "Np": 0.96}}, "without_it_on_the_same_k_points": {"sizes_of_spin_moments_μB": {"Mn": 2.48, "Np": 1.04}}, "list_of_orders": [{"order": "the ground state's order (spins opposed in none of the Mn–Np pairs at 3.15 Å and half of the Mn–Mn pairs at 4.74 Å)", "energy_meV_per_magnetic_atom": -1.1}, {"order": "parallel spins", "energy_meV_per_magnetic_atom": 0}, {"order": "spins opposed in none of the Mn–Np pairs at 3.15 Å and all of the Mn–Mn pairs at 4.74 Å", "energy_meV_per_magnetic_atom": 1.0}, {"order": "spins opposed in all of the Mn–Np pairs at 3.15 Å and half of the Mn–Mn pairs at 4.74 Å", "energy_meV_per_magnetic_atom": 25}, {"order": "Mn opposed to Np (spins opposed in all of the Mn–Np pairs at 3.15 Å and none of the Mn–Mn pairs at 4.74 Å)", "energy_meV_per_magnetic_atom": 27}]}, "structure": {"cell": {"a": 6.586, "b": 6.815, "c": 6.303}, "sites": [["Mn", "2a", 0, 0, 0], ["Sc", "4l", 0, 0.5, 0.2322], ["Np", "2d", 0, 0, 0.5], ["O", "4g", 0.2864, 0, 0], ["O", "4h", 0.3035, 0, 0.5], ["O", "8n", 0, 0.1851, 0.2336]], "relaxed_in": "r²SCAN", "starting_structure": "a calculated one from the Alexandria database"}, "ground_state": {"method": "r²SCAN", "program": "dft", "energy_above_hull_meV_per_atom": 60}, "notes_on_the_results": {"notes": ["By their coarse meshes of k-points, the list's energies can be several meV off.", "Spins are parallel out to 3.15 Å, and opposed in half of the Mn–Mn pairs at 4.74 Å and in half of the Np–Np pairs at 4.74 Å. The spins form alternating (110) layers, 4.7 Å apart.", "This is the lowest state found from ten collinear starts. The list's distances and energies, per Mn or Np atom, are from rougher runs with fewer k-points, on the structure relaxed from parallel spins. With the full k-points, and relaxed only where that promised a gain, this state lies 1.1 meV per Mn or Np atom below parallel spins. Relaxing this order promised next to no gain, so its structure is the one to which the parallel start relaxed. The list leaves out further states, from +13.6 up."]}}